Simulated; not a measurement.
{"formula": "BiFePtO6", "space_group": "P-31c", "property": "phonon spectrum", "method": {"name": "harmonic phonons by finite displacements in r²SCAN+U", "program": "The DFT code for the forces and phonopy 4.13 for the interpolation, with our own scripts for the force constants and sums", "known_error": "In our tests on crystals that r²SCAN makes magnetic metals, the highest optical frequency at Γ, without any longitudinal shift, was typically 4% from the measured one and at worst 19% (12 crystals), but it gave a stable ferromagnet (hcp Co) a large imaginary mode in two programs."}, "notes": ["The force constants are from frozen waves at 6 distinct wavevectors, on a superlattice that is at least 10 Å across.", "Its magnetic state has less symmetry than its space group, as has any distortion that comes with it, which can split modes, and where it makes two kinds of one named point, the softer is listed.", "The electrons are smeared by 0.15 eV, which weakens any anomaly that comes from the Fermi surface.", "The sums over the modes are given whether or not the crystal survives to each temperature, and leave out anharmonicity, thermal expansion, the electrons' part and the spins' part.", "The k-points can move a metal's low modes far: in our tests a denser mesh raised one by half in one metal, and made a large imaginary one real in another.", "An instability that the Fermi surface causes between the calculated wavevectors could be missed, as could a weak one to a uniform strain.", "The Debye temperature is that of a Debye spectrum with the same mean frequency, and can lie far from the usual one, which rests on the sound waves.", "The dispersion's lines are in the reciprocal axes of the conventional cell, and run from Γ up to the wave that doubles the primitive cell. A point with * is interpolated, which is least sure for the lowest branches, and can make a real mode imaginary. The moments make some equivalent directions unlike. Each line is only one of those, and its indices don't say which.", "The vibrations are calculated without spin–orbit coupling, which can shift them with such heavy atoms.", "The remaining notes are on the crystal's structure and ground state.", "r²SCAN+U can choose the wrong magnetic order, or give one to a crystal that really has none."], "caution": "Some of these results are doubtful; see the notes after them.", "values": {"has_imaginary_modes": false, "highest_frequency_cm-1": 614, "optical_frequencies_at_gamma_cm-1": [113, 113, 114, 116, 116, 125, 151, 166, 166, 178, 183, 188, 189, 230, 233, 251, 261, 263, 269, 292, 294, 295, 296, 309, 324, 327, 362, 444, 447, 447, 458, 462, 468, 494, 495, 504, 524, 524, 528, 536, 542, 554, 556, 558, 568, 569, 581, 584, 584, 597, 599], "frequencies_at_zone_boundary_cm-1": {"A": [61, 61, 61, 61, 75, 75, 147, 147, 152, 152, 153, 153, 185, 185, 207, 207, 209, 209, 248, 248, 271, 271, 273, 273, 317, 317, 320, 320, 341, 341, 447, 447, 451, 451, 456, 456, 511, 511, 513, 513, 523, 523, 534, 534, 563, 563, 563, 563, 572, 572, 589, 589, 593, 593], "M": [66, 94, 101, 103, 107, 111, 112, 122, 125, 134, 152, 153, 173, 176, 212, 212, 216, 234, 245, 251, 259, 267, 278, 279, 289, 302, 317, 327, 347, 351, 437, 439, 458, 460, 472, 493, 499, 502, 502, 509, 517, 523, 540, 541, 550, 556, 563, 571, 580, 585, 589, 594, 597, 610], "L": [89, 89, 102, 102, 107, 107, 113, 114, 130, 130, 157, 157, 162, 163, 205, 206, 235, 236, 253, 254, 259, 261, 279, 280, 297, 298, 314, 315, 351, 351, 429, 437, 463, 464, 484, 485, 498, 501, 502, 504, 521, 523, 543, 543, 555, 556, 562, 564, 582, 583, 590, 593, 603, 603]}, "dispersion_cm-1": {"(ζ, 0, 0)": {"ζ = 0": [0, 0, 0, 113, 113, 114, 116, 116, 125, 151, 166, 166, 178, 183, 188, 189, 230, 233, 251, 261, 263, 269, 292, 294, 295, 296, 309, 324, 327, 362, 444, 447, 447, 458, 462, 468, 494, 495, 504, 524, 524, 528, 536, 542, 554, 556, 558, 568, 569, 581, 584, 584, 597, 599], "ζ = 1/4*": [57, 61, 80, 98, 102, 115, 118, 119, 135, 145, 147, 164, 172, 179, 194, 200, 229, 231, 252, 264, 266, 274, 280, 284, 288, 298, 310, 323, 341, 357, 438, 442, 452, 463, 467, 483, 495, 497, 511, 517, 518, 528, 534, 538, 546, 553, 560, 566, 581, 583, 585, 596, 598, 604], "ζ = 1/2": [66, 94, 101, 103, 107, 111, 112, 122, 125, 134, 152, 153, 173, 176, 212, 212, 216, 234, 245, 251, 259, 267, 278, 279, 289, 302, 317, 327, 347, 351, 437, 439, 458, 460, 472, 493, 499, 502, 502, 509, 517, 523, 540, 541, 550, 556, 563, 571, 580, 585, 589, 594, 597, 610]}, "(ζ, ζ, 0)": {"ζ = 0": [0, 0, 0, 113, 113, 114, 116, 116, 125, 151, 166, 166, 178, 183, 188, 189, 230, 233, 251, 261, 263, 269, 292, 294, 295, 296, 309, 324, 327, 362, 444, 447, 447, 458, 462, 468, 494, 495, 504, 524, 524, 528, 536, 542, 554, 556, 558, 568, 569, 581, 584, 584, 597, 599], "ζ = 1/3*": [92, 94, 97, 98, 108, 116, 118, 119, 129, 129, 143, 146, 184, 185, 200, 209, 219, 221, 251, 258, 258, 267, 269, 269, 306, 309, 316, 319, 342, 350, 443, 444, 459, 461, 481, 481, 491, 491, 514, 515, 528, 530, 532, 544, 545, 547, 563, 568, 570, 589, 598, 599, 605, 607], "ζ = 1/2": [66, 94, 101, 103, 107, 111, 112, 122, 125, 134, 152, 153, 173, 176, 212, 212, 216, 234, 245, 251, 259, 267, 278, 279, 289, 302, 317, 327, 347, 351, 437, 439, 458, 460, 472, 493, 499, 502, 502, 509, 517, 523, 540, 541, 550, 556, 563, 571, 580, 585, 589, 594, 597, 610]}, "(0, 0, ζ)": {"ζ = 0": [0, 0, 0, 113, 113, 114, 116, 116, 125, 151, 166, 166, 178, 183, 188, 189, 230, 233, 251, 261, 263, 269, 292, 294, 295, 296, 309, 324, 327, 362, 444, 447, 447, 458, 462, 468, 494, 495, 504, 524, 524, 528, 536, 542, 554, 556, 558, 568, 569, 581, 584, 584, 597, 599], "ζ = 1/4*": [31, 31, 39, 89, 89, 107, 127, 136, 136, 155, 163, 163, 182, 184, 193, 194, 223, 225, 249, 257, 264, 266, 282, 282, 307, 309, 322, 322, 325, 356, 445, 448, 450, 453, 458, 463, 500, 501, 513, 521, 523, 524, 533, 540, 557, 558, 563, 567, 568, 579, 585, 586, 595, 597], "ζ = 1/2": [61, 61, 61, 61, 75, 75, 147, 147, 152, 152, 153, 153, 185, 185, 207, 207, 209, 209, 248, 248, 271, 271, 273, 273, 317, 317, 320, 320, 341, 341, 447, 447, 451, 451, 456, 456, 511, 511, 513, 513, 523, 523, 534, 534, 563, 563, 563, 563, 572, 572, 589, 589, 593, 593]}}, "density_of_states": {"bin_width_cm-1": 40, "percent_of_modes": [0, 3, 9, 9, 6, 6, 10, 7, 5, 0, 2, 7, 10, 11, 12, 2]}, "mean_frequency_cm-1": 348, "mean_frequency_by_element_cm-1": {"Bi": 131, "Fe": 247, "Pt": 195, "O": 426}, "debye_temperature_of_the_mean_frequency_K": 667, "widest_gap_cm-1": 68, "branch_groups": [{"branches": 30, "range_cm-1": [0, 361], "kinetic_energy_percent": {"O": 45, "Bi": 20, "Fe": 18, "Pt": 17}}, {"branches": 24, "range_cm-1": [429, 614], "kinetic_energy_percent": {"O": 94}}], "zero_point_energy_meV_per_atom": 64.7, "vibrational_free_energy_meV_per_atom": {"50 K": 64, "100 K": 63, "200 K": 54, "298 K": 37, "600 K": -50, "1000 K": -220}, "vibrational_entropy_J_per_K_mol_atoms": {"50 K": 1.2, "100 K": 4.8, "200 K": 12.7, "298 K": 19.6, "600 K": 34.7, "1000 K": 46.9}, "isochoric_heat_capacity_J_per_K_mol_atoms": {"50 K": 2.9, "100 K": 7.8, "200 K": 15.2, "298 K": 19.3, "600 K": 23.2, "1000 K": 24.3}, "isochoric_specific_heat_at_298_K_J_per_g_K": 0.312, "mean_on_site_force_constant_N_per_m": {"Bi": 260, "Fe": 237, "Pt": 667, "O": 191}, "rms_displacement_along_one_axis_at_298_K_Å": {"Bi": 0.059, "Fe": 0.067, "Pt": 0.052, "O": 0.08}, "rms_displacement_along_one_axis_at_0_K_Å": {"Bi": 0.027, "Fe": 0.039, "Pt": 0.025, "O": 0.055}, "rms_displacement_by_axis_at_298_K_Å": {"Bi": {"c": 0.057, "perpendicular to c": 0.059}, "Fe": {"c": 0.076, "perpendicular to c": 0.062}, "Pt": {"c": 0.057, "perpendicular to c": 0.05}, "O": {"c": 0.087, "perpendicular to c": 0.076}}}, "structure": {"cell": {"a": 5.145, "c": 9.208}, "sites": [["Bi", "2b", 0, 0, 0], ["Fe", "2c", "1/3", "2/3", 0.25], ["Pt", "2d", "2/3", "1/3", 0.25], ["O", "12i", -0.001, 0.3517, 0.6323]], "relaxed_in": "r²SCAN+U (U = 2.5 eV on Fe)", "starting_structure": "a calculated one from the Alexandria database"}, "ground_state": {"method": "r²SCAN+U", "program": "dft", "energy_above_hull_meV_per_atom": 74, "magnetic_order": "antiferromagnetic"}, "notes_on_the_results": {"notes": ["The zone's boundary is listed only where a wave doubles the cell. The softest mode there has 41% of its kinetic energy on Bi, 35% on Pt and 16% on O, and moves the atoms mostly perpendicular to c.", "It's calculated as a metal, without LO–TO splitting, so if the real crystal has a gap, the top of each band of modes may be too low.", "The forces are those of its calculated antiferromagnetic order at 0 K.", "The remaining notes are on the crystal's structure and ground state.", "The crystal comes out as a metal with its U, which suits insulators: a U favours moments, and an order of charges or orbitals that would open a gap can be missed."]}, "run_times": {"this_property": ["r²SCAN+U single point, 134 runs (spin-polarised): from 56 s (36 atoms, 120 k-points) to 5.4 min (72 atoms, 60 k-points) on 16 vCPUs, summing to 6.3 h.", "phonopy, phonon spectrum and thermal properties from given force constants (18 atoms): 3 s on 4 vCPUs (AMD EPYC).", "phonopy, phonon density of states from given force constants (18 atoms): 2 s on 4 vCPUs (AMD EPYC).", "phonopy, phonon dispersion from given force constants (18 atoms): 1 s on 4 vCPUs (AMD EPYC).", "Together these used 101 vCPU-hours."]}}